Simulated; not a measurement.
{"formula": "ZnGa2Se4", "space_group": "I-4", "property": "point defect", "of": {"defect": "Li on Zn's site"}, "method": {"name": "DD-RSH-CAM supercell at one k-point, with the atoms held where r²SCAN left them after a search in PBEsol, and corrected for its size", "program": "VASP 6.6.1, with our DFT code for the band gap and the permittivities, and pydefect 0.10.1 for the correction", "known_error": "Four deep acceptors' levels were 0.4 to 1.2 eV deeper than measured."}, "notes": ["Charges from +1 to −1 were calculated, in a supercell of 56 atoms whose images lie 11.1 Å apart. There, at one mean-value k-point, away from Γ, VASP relaxed eight defect structures with PBEsol, and then, with r²SCAN, the best at each charge that the defect held. A relaxation stops, often at its first step in the second functional, once it is predicted to gain under 4 meV more in the first or 8 meV in the second, and that gain is counted. One that runs out of steps may have up to 50 meV left. The size correction (after Kumagai and Oba) uses a static permittivity of 9.6 to 10.1 by axis.", "Only the nearest neighbours are listed, so longer bonds may be left out.", "The remaining notes are on the crystal's structure and ground state.", "The gap in r²SCAN is typically 20 to 30% too narrow, by our tests."], "structure": {"cell": {"a": 5.569, "c": 10.929}, "sites": [["Zn", "2a", 0, 0, 0], ["Ga", "2b", 0, 0, 0.5], ["Ga", "2c", 0, 0.5, 0.25], ["Se", "8g", 0.2362, 0.257, 0.6322]], "relaxed_in": "r²SCAN", "starting_structure": "a calculated one from the Materials Project"}, "values": {"host_band_gap_eV": 2.99, "stable_charges": [0, -1], "further_charges_may_be_stable": true, "transition_levels": [{"charges": "0/-1", "above_valence_band_eV": 0.41, "below_conduction_band_eV": 2.58}]}, "ground_state": {"method": "r²SCAN", "program": "our DFT code", "energy_above_hull_meV_per_atom": 0, "magnetic_order": "none"}, "notes_on_the_results": {"notes": ["VASP then ran DD-RSH-CAM on two of the defect's structures and on the perfect cell, with the atoms held. Those are the states that were stable in r²SCAN or might become so, and the hybrid hasn't tested any other charge. The valence-band top is the perfect cell's highest level, moved by r²SCAN's step from its k-point to the true top, and the gap of 3.0 eV is DD-RSH-CAM's by our DFT code. DD-RSH-CAM's share of exact exchange falls from 100% at short range to 15% at long range, which is the inverse of the crystal's electronic permittivity, and is half way between at 0.4 Å.", "As the Fermi level rises through the gap, the defect's charge goes from 0 to −1. (0/−1) lies 0.41 eV above the valence-band top and 2.58 eV below the conduction-band bottom. No positive state was found to be stable in the gap (but no starting structure put a second hole into the first one's distortion).", "Counting from the valence-band top, the study from r²SCAN's energies, in HSE06's gap of 2.5 eV, has (0/−1) at 0.42 eV. That puts (0/−1) 2.10 eV below HSE06's conduction-band bottom. That study's energy at a charge of 0 isn't plain r²SCAN's, whose self-interaction tends to spread a carrier. The trapped hole's energy is taken from its orbital, as calculated in the same structure without that carrier.", "At a charge of −1, it has 4 Se at 2.51 Å, where Zn had 4 Se at 2.47 Å. At a charge of 0, with one unpaired electron and 51% of the atoms' spin on one Se, it has 4 Se at 2.46 to 2.59 Å, where Zn had 4 Se at 2.47 Å, and lies 0.3 Å off the site.", "With self-interaction taken out, the study in r²SCAN traps a hole 0.42 eV from the valence-band top, at a charge of 0. Methods can differ by half an eV or more on such a carrier, even on one structure."]}, "run_times": {"this_property": ["Our DFT code, r²SCAN DFPT permittivity and Born charges with their ground state (7 atoms, 5×5×5 k-mesh, further k-points of its own for the field's response): 19 s on 16 vCPUs (AMD EPYC).", "Our DFT code, RPA@r²SCAN dielectric matrix at one q-point with its ground state (7 atoms, 4 k-points, 707 empty bands, 150 eV screening cutoff): 15 s on 16 vCPUs (AMD EPYC).", "Our DFT code, DD-RSH-CAM single point (7 atoms, 4×4×4 k-mesh): 31 s on 16 vCPUs (AMD EPYC).", "Our DFT code, DD-RSH-CAM's screened stand-in single point with band energies (7 atoms, 4×4×4 k-mesh, bands at 2 k-points): 49 s on 16 vCPUs (AMD EPYC).", "Our DFT code, r²SCAN single point (7 atoms, 4×4×4 k-mesh): 7 s on 4 vCPUs (AMD EPYC).", "Our DFT code, HSE06 single point with band energies (7 atoms, 4×4×4 k-mesh, bands at 2 k-points): 37 s on 16 vCPUs (AMD EPYC).", "Our DFT code, r²SCAN single point with band energies (7 atoms, 128 k-points, bands at 4 k-points): 13 s on 4 vCPUs (AMD EPYC).", "Our DFT code, r²SCAN DFPT Γ-point phonons, permittivity and Born charges with their ground state (7 atoms, 5×5×5 k-mesh, further k-points of its own for the field's response): 41 s on 16 vCPUs (AMD EPYC).", "pydefect, finite-size charge corrections, 14 runs: 2 to 3 s each on 4 vCPUs (AMD EPYC), summing to 34 s.", "Its runs, timed or not, include those on the perfect crystal, and the semilocal search for the defect's structures."]}}